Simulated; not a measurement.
{"material": "amorphous SiO₂/largely crystalline HfO₂ with an oxide layer of 75% Ga and 25% La", "family": "dipole layers between amorphous silica and largely crystalline hafnia", "design": {"dopant": "Ga", "codopant": "La", "share": 25}, "added_cations_1e14_per_cm2": {"Ga": 5.44, "La": 1.81}, "method": "Learned potentials made this structure. NEP89 quenched the two films, and PET-MAD relaxed them, and then, with every mass set to 25 u, melted the middle of the stack at 5000 K, held it at 3200 K for 4.5 ps, cooled it to 1400 K in 9 ps and then to 100 K, and relaxed it. r²SCAN at 500 eV (PAW, Γ point, dipole correction) then relaxed it for up to 12 steps, towards 0.12 eV/Å. Atoms tagged 0 stayed where the potentials put them, and those tagged 2 moved as one body. The undoped stacks' and crystalline oxides' values were calculated beforehand in the DFT code, with the same PAW files. A threshold shift is the vacuum step of a blank, which is the same stack with a layer of HfO₂, less this stack's.", "check_against_measurements": "This method missed its check: for six elements, differences between mean shifts were 0.32 V off, where 0.25 was allowed and predicting no change gives 0.44. That supports a large change's direction, and not its size. The other quantities are unchecked. No measured shift was compared for Ga.", "limits": "There is no silicon channel, gate metal or fixed charge, and the layer was put at the interface by hand. The potentials have no explicit long-range electrostatics. PET-MAD's energies favour large dipoles more than r²SCAN's do, so it probably exaggerates differences between layers. The slab's free faces can set its gap. The melt's height is fixed by an assumed volume for each oxide, which the added thickness mostly repeats.", "note": "This is one small glass. Its step scatters from glass to glass by 0.6 to 1.2 V, depending on the layer, so only the mean of many is a prediction. A state's shares are as the DFT code divides it among the atoms, and another division would give other shares.", "zero_of_the_shifts": "The blank only adds HfO₂ to HfO₂, which should shift nothing, yet its vacuum step lies 0.26 ± 0.05 V from that of the stack with no layer, for an unknown cause. So the zero of these shifts is unsure by about that much, and those from the blank were mostly more negative than the measured ones. This layer's mean shift is negative from the blank and positive from the stack with no layer, so the calculation doesn't show which way it moves a threshold.", "threshold_shift_of_all_cells_V": {"mean": -0.151, "standard_error": 0.07, "cells": 128, "mean_from_the_stack_with_no_layer": 0.114}, "r2SCAN": {"vacuum_step_hafnia_less_silica_eV": -1.592, "slab_gap_eV": 3.929, "highest_filled_state_shares": {"O": 0.95, "Si": 0.0, "Hf": 0.05, "Ga": 0.0, "La": 0.0}, "lowest_empty_state_shares": {"O": 0.55, "Si": 0.03, "Hf": 0.12, "Ga": 0.25, "La": 0.05}, "threshold_shift_V": -0.332, "largest_force_left_eV_per_angstrom": 0.114, "dopants": {"Ga": {"effective_coordination_number": 3.94, "oxygen_bond_angstrom": 1.859, "share_of_its_oxygens_on_Si": 0.48, "share_of_its_oxygens_on_Hf": 0.52}, "La": {"effective_coordination_number": 4.45, "oxygen_bond_angstrom": 2.363, "share_of_its_oxygens_on_Si": 0.5, "share_of_its_oxygens_on_Hf": 0.5}}, "Si_O_Si_bridges": 39, "oxygens_on_one_Si": 18, "O_O_bonds": 0}, "structure_from_the_learned_potentials": {"cell_angstrom": [10.5, 10.5, 29.0], "elements": "O O O O O Si O Si O O O O Si O Si O Si O Si O O O O Si O Si Si Si O Si O O O Si O Si Si O Si Si O O Si O O Si O Si O O O O O O O Si Si O O O O Si O O O O O O Si O O Si O O O O Hf O Hf Hf Hf Hf O O O O O O O Hf O O O O O O Hf O Hf Hf O O O O O O Hf O O O O Hf O Hf O O O Hf O Hf O O O O Hf O O O O O Hf Hf Hf O O Hf Hf O O Hf O Hf Hf Hf O Ga O Ga Ga Ga O O O O Ga Ga O O La O O La O O", "tags": "11101000101010011001111111101001000111111101001000110011101000000100001011211122222121222121112122121111212211212121222222112212221211111211211211111111111111111111", "positions_angstrom": [[4.18, 1.784, 10.331], [2.519, 7.782, 10.074], [6.675, 8.348, 11.878], [7.817, 4.798, 8.075], [1.918, 1.933, 13.812], [1.522, 1.25, 6.324], [5.402, 3.393, 7.818], [4.64, 0.647, 6.455], [6.109, 0.446, 12.612], [2.52, 8.545, 5.504], [4.541, 4.28, 9.878], [1.077, 5.396, 6.805], [4.34, 0.415, 9.491], [9.558, 6.74, 8.036], [8.636, 4.002, 6.919], [9.222, 1.212, 9.232], [2.492, 6.606, 11.221], [3.071, 0.876, 6.21], [10.462, 2.067, 8.678], [3.934, 0.478, 18.147], [1.635, 5.386, 10.572], [7.625, 6.857, 9.761], [8.684, 9.534, 15.597], [0.375, 4.333, 10.733], [8.535, 4.94, 17.682], [2.047, 6.455, 14.225], [6.383, 9.863, 11.417], [1.106, 8.886, 6.222], [0.223, 4.033, 12.295], [4.436, 5.568, 5.823], [0.708, 10.421, 5.761], [0.63, 2.957, 9.873], [4.964, 9.688, 5.822], [10.241, 6.297, 6.617], [1.336, 2.779, 5.719], [7.324, 2.094, 16.155], [5.305, 2.934, 10.471], [7.696, 10.42, 10.652], [9.383, 0.438, 15.147], [8.026, 1.463, 10.274], [2.358, 4.847, 14.229], [9.547, 5.028, 10.077], [2.011, 4.146, 6.351], [3.023, 10.066, 14.954], [1.316, 8.785, 7.848], [4.153, 4.334, 8.303], [2.214, 1.707, 16.325], [5.995, 3.208, 6.294], [0.04, 7.7, 5.839], [4.352, 5.691, 7.444], [3.959, 6.201, 11.708], [8.423, 6.601, 15.102], [7.597, 3.036, 6.188], [9.241, 5.176, 5.95], [2.883, 10.266, 9.309], [1.99, 0.828, 14.998], [7.632, 7.093, 11.373], [9.753, 3.099, 7.66], [8.409, 2.321, 11.588], [5.626, 4.54, 5.429], [3.855, 8.33, 7.743], [4.02, 8.399, 6.113], [4.667, 7.1, 5.377], [5.421, 1.825, 5.69], [1.115, 1.322, 7.869], [5.171, 9.839, 10.359], [2.792, 3.655, 7.704], [5.012, 0.698, 8.04], [2.661, 8.774, 8.765], [3.067, 4.83, 5.309], [6.657, 2.267, 9.819], [8.626, 5.834, 9.005], [4.218, 3.014, 17.811], [3.714, 5.714, 18.049], [2.218, 2.011, 23.69], [5.864, 8.432, 15.286], [3.921, 9.504, 19.502], [4.174, 8.412, 17.56], [7.467, 8.408, 23.263], [2.216, 5.822, 22.167], [0.467, 8.409, 23.265], [0.468, 3.158, 23.265], [7.468, 6.935, 21.875], [9.26, 0.295, 20.088], [0.466, 9.66, 21.68], [1.757, 7.078, 12.703], [0.468, 1.687, 21.875], [5.718, 7.263, 23.689], [0.468, 4.41, 21.682], [5.509, 6.993, 18.218], [9.215, 9.702, 23.636], [7.233, 2.751, 17.644], [2.316, 3.092, 19.662], [2.079, 8.284, 19.19], [9.216, 2.011, 23.688], [9.039, 2.974, 19.795], [3.968, 8.408, 23.266], [7.466, 1.686, 21.874], [5.661, 1.555, 18.464], [5.716, 5.822, 22.167], [5.602, 8.302, 19.824], [5.962, 5.791, 16.684], [5.431, 5.478, 14.193], [5.634, 0.304, 20.046], [2.217, 7.262, 23.691], [0.418, 0.246, 18.109], [5.716, 0.573, 22.164], [9.217, 7.261, 23.69], [0.37, 2.798, 18.133], [10.319, 3.942, 15.208], [3.965, 4.408, 21.684], [0.384, 9.408, 19.636], [7.466, 9.659, 21.679], [9.792, 5.451, 16.254], [3.965, 9.658, 21.682], [8.927, 1.57, 16.267], [2.214, 9.703, 23.639], [2.216, 0.573, 22.165], [0.467, 6.936, 21.876], [9.217, 0.573, 22.164], [5.717, 2.012, 23.689], [5.716, 4.454, 23.641], [5.828, 5.608, 19.764], [9.281, 8.313, 19.452], [7.467, 3.158, 23.265], [3.967, 1.686, 21.876], [2.136, 5.542, 20.082], [3.967, 6.934, 21.879], [7.465, 4.409, 21.682], [2.214, 4.453, 23.642], [7.629, 4.366, 19.416], [9.217, 5.822, 22.166], [9.284, 1.518, 18.456], [9.24, 5.487, 20.099], [5.806, 3.072, 19.782], [2.115, 1.594, 18.3], [4.03, 4.183, 19.535], [9.216, 4.451, 23.638], [2.209, 0.249, 20.024], [7.161, 2.045, 13.051], [5.717, 9.704, 23.638], [0.366, 4.302, 19.535], [7.521, 9.244, 19.591], [3.967, 3.157, 23.266], [7.086, 8.23, 17.747], [2.127, 6.584, 18.546], [0.45, 0.095, 14.986], [6.998, 9.508, 16.394], [5.358, 5.296, 12.371], [3.992, 8.697, 15.675], [8.661, 0.925, 13.821], [7.521, 0.255, 18.252], [3.25, 7.089, 15.113], [9.113, 7.431, 11.9], [0.989, 3.527, 13.84], [6.58, 6.596, 15.124], [6.291, 0.808, 16.179], [5.619, 3.372, 12.035], [4.166, 4.488, 15.873], [0.713, 5.648, 17.839], [0.646, 6.727, 15.043], [9.769, 8.11, 13.794], [6.972, 2.985, 14.881], [7.056, 5.771, 12.058]]}, "structure_after_r2SCAN": {"cell_angstrom": [10.5, 10.5, 29.0], "elements": "O O O O O Si O Si O O O O Si O Si O Si O Si O O O O Si O Si Si Si O Si O O O Si O Si Si O Si Si O O Si O O Si O Si O O O O O O O Si Si O O O O Si O O O O O O Si O O Si O O O O Hf O Hf Hf Hf Hf O O O O O O O Hf O O O O O O Hf O Hf Hf O O O O O O Hf O O O O Hf O Hf O O O Hf O Hf O O O O Hf O O O O O Hf Hf Hf O O Hf Hf O O Hf O Hf Hf Hf O Ga O Ga Ga Ga O O O O Ga Ga O O La O O La O O", "tags": "11101000101010011001111111101001000111111101001000110011101000000100001011211122222121222121112122121111212211212121222222112212221211111211211211111111111111111111", "positions_angstrom": [[4.188, 1.78, 10.322], [2.495, 7.783, 10.074], [6.655, 8.355, 11.858], [7.817, 4.798, 8.075], [1.714, 1.766, 13.753], [1.522, 1.25, 6.324], [5.402, 3.393, 7.818], [4.64, 0.647, 6.455], [6.085, 0.449, 12.558], [2.52, 8.545, 5.504], [4.548, 4.28, 9.873], [1.077, 5.396, 6.805], [4.325, 0.41, 9.479], [9.558, 6.74, 8.036], [8.636, 4.002, 6.919], [9.23, 1.196, 9.218], [2.468, 6.584, 11.2], [3.071, 0.876, 6.21], [10.462, 2.067, 8.678], [3.733, 0.38, 18.116], [1.627, 5.359, 10.54], [7.601, 6.846, 9.744], [8.49, 9.456, 15.525], [0.356, 4.326, 10.722], [8.416, 4.778, 17.634], [1.936, 6.306, 14.184], [6.358, 9.858, 11.374], [1.106, 8.886, 6.222], [0.172, 4.035, 12.278], [4.436, 5.568, 5.823], [0.708, 10.421, 5.761], [0.621, 2.952, 9.874], [4.964, 9.688, 5.822], [10.241, 6.297, 6.617], [1.336, 2.779, 5.719], [7.148, 2.007, 16.13], [5.315, 2.925, 10.434], [7.654, 10.405, 10.577], [9.227, 0.359, 15.135], [8.021, 1.447, 10.243], [2.25, 4.7, 14.188], [9.532, 5.032, 10.079], [2.011, 4.146, 6.351], [2.849, 9.937, 14.905], [1.316, 8.785, 7.848], [4.153, 4.334, 8.303], [2.041, 1.587, 16.282], [5.995, 3.208, 6.294], [0.04, 7.7, 5.839], [4.352, 5.691, 7.444], [3.942, 6.199, 11.671], [8.3, 6.507, 15.093], [7.597, 3.036, 6.188], [9.241, 5.176, 5.95], [2.866, 10.271, 9.303], [1.815, 0.695, 14.963], [7.602, 7.103, 11.347], [9.753, 3.099, 7.66], [8.404, 2.289, 11.564], [5.626, 4.54, 5.429], [3.855, 8.33, 7.743], [4.02, 8.399, 6.113], [4.667, 7.1, 5.377], [5.421, 1.825, 5.69], [1.115, 1.322, 7.869], [5.136, 9.814, 10.334], [2.792, 3.655, 7.704], [5.012, 0.698, 8.04], [2.661, 8.774, 8.765], [3.067, 4.83, 5.309], [6.667, 2.271, 9.781], [8.626, 5.834, 9.005], [4.07, 2.943, 17.743], [3.54, 5.623, 18.017], [2.011, 1.861, 23.645], [5.685, 8.325, 15.228], [3.71, 9.391, 19.454], [3.956, 8.303, 17.511], [7.261, 8.258, 23.218], [2.009, 5.672, 22.123], [0.26, 8.26, 23.221], [0.261, 3.008, 23.22], [7.261, 6.785, 21.83], [9.064, 0.165, 20.052], [0.26, 9.51, 21.636], [1.705, 6.986, 12.684], [0.261, 1.537, 21.83], [5.512, 7.114, 23.644], [0.261, 4.26, 21.638], [5.306, 6.901, 18.177], [9.008, 9.552, 23.591], [7.016, 2.673, 17.606], [2.146, 2.964, 19.593], [1.868, 8.161, 19.154], [9.01, 1.861, 23.644], [8.824, 2.852, 19.766], [3.761, 8.258, 23.221], [7.26, 1.536, 21.83], [5.46, 1.448, 18.431], [5.51, 5.672, 22.122], [5.382, 8.168, 19.792], [5.829, 5.723, 16.65], [5.35, 5.389, 14.145], [5.434, 0.163, 19.996], [2.01, 7.112, 23.646], [0.209, 0.127, 18.07], [5.51, 0.423, 22.12], [9.01, 7.112, 23.646], [0.169, 2.685, 18.104], [10.158, 3.787, 15.152], [3.758, 4.258, 21.639], [0.168, 9.274, 19.59], [7.26, 9.509, 21.634], [9.637, 5.306, 16.193], [3.758, 9.508, 21.637], [8.741, 1.462, 16.267], [2.008, 9.553, 23.594], [2.01, 0.423, 22.121], [0.261, 6.786, 21.831], [9.01, 0.424, 22.119], [5.51, 1.862, 23.645], [5.51, 4.304, 23.596], [5.647, 5.478, 19.696], [9.053, 8.204, 19.392], [7.26, 3.008, 23.221], [3.761, 1.536, 21.831], [1.93, 5.419, 20.033], [3.76, 6.785, 21.834], [7.258, 4.259, 21.637], [2.007, 4.303, 23.597], [7.431, 4.247, 19.352], [9.011, 5.673, 22.121], [9.083, 1.404, 18.44], [9.034, 5.368, 20.049], [5.591, 2.929, 19.772], [1.891, 1.466, 18.26], [3.842, 4.064, 19.479], [9.01, 4.302, 23.594], [1.995, 0.118, 19.98], [7.124, 2.044, 13.008], [5.511, 9.554, 23.594], [0.153, 4.201, 19.476], [7.3, 9.151, 19.541], [3.76, 3.008, 23.222], [6.859, 8.185, 17.694], [1.944, 6.467, 18.498], [0.285, -0.043, 15.018], [6.803, 9.423, 16.312], [5.333, 5.276, 12.323], [3.82, 8.567, 15.624], [8.596, 0.907, 13.792], [7.314, 0.191, 18.235], [3.124, 6.932, 15.092], [9.087, 7.46, 11.849], [0.859, 3.396, 13.808], [6.46, 6.514, 15.093], [6.12, 0.718, 16.125], [5.632, 3.361, 11.994], [4.055, 4.4, 15.823], [0.538, 5.53, 17.784], [0.531, 6.562, 14.994], [9.7, 8.027, 13.793], [6.834, 2.912, 14.858], [7.03, 5.792, 12.058]]}, "run_times": ["melt and quench of 2 cells with the learned potential PET-MAD, 64 runs (164 atoms): 2,254 to 5,695 s each on 4 vCPUs (AMD EPYC, Intel Xeon).", "r²SCAN relaxation, 128 runs (164 atoms): 129 to 1,368 s each on 16 vCPUs (AMD EPYC, Intel Xeon).", "HSE06 single point, 4 runs (164 atoms): 398 to 776 s each on 16 vCPUs (AMD EPYC)."]}